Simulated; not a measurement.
{"formula": "CaGe2O5", "space_group": "Pbam", "property": "point defect", "of": {"defect": "N on O's site", "site": ["O", "4h", 0.1567, 0.0719, 0.5]}, "method": {"name": "HSE06 supercell at one k-point, with the atoms held where r²SCAN left them after a search in PBEsol, and corrected for its size", "program": "VASP 6.6.1, with our DFT code for the band gap and the permittivities, and pydefect 0.10.1 for the correction", "known_error": "Only two deep acceptors' levels were checked, which were 0.06 and 0.13 eV deeper than measured."}, "notes": ["Only the nearest neighbours are listed, so longer bonds may be left out.", "The remaining notes are on the crystal's structure and ground state.", "The measured crystal that matches it was made under high pressure, and may be only metastable at normal pressure.", "The gap in r²SCAN is typically 20 to 30% too narrow, by our tests."], "caution": "Some of these results are doubtful; see the notes after them.", "values": {"host_band_gap_eV": 4.88, "stable_charges": [0, -1], "further_charges_may_be_stable": true, "transition_levels": [{"charges": "0/-1", "above_valence_band_eV": 2.53, "below_conduction_band_eV": 2.34}]}, "structure": {"cell": {"a": 7.314, "b": 8.294, "c": 5.722}, "sites": [["Ca", "4g", 0.1352, 0.3337, 0], ["Ge", "4e", 0, 0, 0.2466], ["Ge", "4h", 0.1086, 0.6458, 0.5], ["O", "4f", 0, 0.5, 0.2918], ["O", "4g", 0.1573, 0.0552, 0], ["O", "4h", 0.1567, 0.0719, 0.5], ["O", "8i", 0.1057, 0.7926, 0.2602]], "relaxed_in": "r²SCAN", "starting_structure": "a measured one from the Crystallography Open Database"}, "ground_state": {"method": "r²SCAN", "program": "our DFT code", "energy_above_hull_meV_per_atom": 0, "magnetic_order": "none"}, "notes_on_the_results": {"notes": ["Charges from +1 to −1 were calculated, in a supercell of 128 atoms whose images lie 11.4 Å apart. There, at one mean-value k-point, away from Γ, VASP relaxed nine defect structures with PBEsol, and then, with r²SCAN, the best at each charge that the defect held. A relaxation stops, often at its first step in the second functional, once it is predicted to gain under 4 meV more in the first or 8 meV in the second, and that gain is counted. One that runs out of steps may have up to 50 meV left. The size correction (after Kumagai and Oba) uses a static permittivity of 9.2 to 10.8 by axis. Of three sites it is on the one that is lowest at a charge of −1, by 0.85 and 1.14 eV in PBEsol. Its other charges were started only there, and on another site its levels may differ. Of the four sites that O has, only three were calculated.", "VASP then ran HSE06 on three of the defect's structures and on the perfect cell, with the atoms held. Those are the states that were stable in r²SCAN or might become so, and the hybrid hasn't tested any other charge. The valence-band top is the perfect cell's highest level, moved by r²SCAN's step from its k-point to the true top, and the gap of 4.9 eV is HSE06's by our DFT code.", "The study in r²SCAN has these doubts. At a charge of +1, but for the move of the valence-band top to HSE06's, holes are bound hardly more deeply than in the perfect crystal, if at all, and may lie on the host. So that charge isn't counted. Whether a charge more positive than 0 is stable isn't known, since that turns on an energy that this method can't give. The hybrid ran only on its structures, so a level beside a charge of +1 isn't settled here either.", "As the Fermi level rises through the gap, the defect's charge goes from 0 to −1. (0/−1) lies 2.53 eV above the valence-band top and 2.34 eV below the conduction-band bottom. No positive state was found to be stable in the gap (though the crossing (+1/0) lies only 0.06 eV inside the valence band).", "Counting from the valence-band top, the study from r²SCAN's energies, in the same gap, has (+1/0) at 0.37 eV; (0/−1) at 2.62 eV. Not all of that study's levels are settled.", "At a charge of −1, it has 3 Ge at 1.81 to 1.89 Å, where O had 3 Ge at 1.82 to 1.94 Å. At a charge of 0, with one unpaired electron and 73% of the atoms' spin on one N, it has 3 Ge at 1.88 to 1.94 Å, where O had 3 Ge at 1.82 to 1.94 Å.", "At a charge of +1, HSE06 leaves a force of 0.8 eV/Å, net of any in the perfect cell, on an atom of a localised state that misses being stable by 0.06 eV, so that state might gain up to some tenths of an eV by relaxing.", "HSE06 often makes so wide a gap too narrow, by a few tenths of an eV or, in the widest, by over 2 eV, so levels may lie further from one edge or both than is given, and one just inside the true gap may be missed."]}, "run_times": {"this_property": ["Our DFT code, r²SCAN single point (32 atoms, 24 k-points): 15 s on 4 vCPUs (AMD EPYC).", "Our DFT code, HSE06 single point with band energies (32 atoms, 16 k-points, bands at 1 k-point): 75 s on 16 vCPUs (AMD EPYC).", "Our DFT code, r²SCAN single point with band energies (32 atoms, 60 k-points, bands at 4 k-points): 20 s on 4 vCPUs (AMD EPYC).", "Our DFT code, r²SCAN DFPT Γ-point phonons, permittivity and Born charges with their ground state (32 atoms, 24 k-points, further k-points of its own for the field's response): 90 s on 16 vCPUs (AMD EPYC).", "pydefect, finite-size charge corrections, 10 runs: 2 to 3 s each on 4 vCPUs, summing to 27 s.", "Its runs, timed or not, include those on the perfect crystal, and the semilocal search for the defect's structures."]}}